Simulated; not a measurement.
{"formula": "Ba4MgSn3O12", "space_group": "Im-3m", "property": "plasma frequency and Fermi velocity", "method": {"name": "r²SCAN", "program": "The DFT code and BoltzTraP2 26.3.1", "known_error": "In our tests on 28 metals, its plasma frequencies missed the measured ones by 13% in the median and were mostly too high, most of all in the magnets Fe and FeSn, at 1.7 and 2.6 times the measured."}, "notes": ["BoltzTraP2 interpolated the bands from 84 irreducible k-points. The sums over the Fermi surface are at 300 K, without spin–orbit coupling. The plasma frequency is Drude's, unscreened. All electrons are taken to have one mean free path λ, which isn't calculated. Correlations that make electrons heavier are left out.", "These are the figures of the magnetic order that is given, and can change much with that order.", "The remaining notes are on the crystal's structure and ground state.", "r²SCAN can give a metal moments that are too large, or that the real one lacks, and can choose the wrong order."], "caution": "The crystal's structure or ground state is in some doubt; see the notes after the results.", "structure": {"cell": {"a": 8.28}, "sites": [["Ba", "8c", 0.25, 0.25, 0.25], ["Mg", "2a", 0, 0, 0], ["Sn", "6b", 0, 0.5, 0.5], ["O", "12d", 0.25, 0, 0.5], ["O", "12e", 0.2543, 0, 0]], "relaxed_in": "r²SCAN", "starting_structure": "a calculated one from the Alexandria database"}, "values": {"plasma_frequency_eV": 1.4, "rms_fermi_velocity_1e5_m_per_s": 1.52, "resistivity_times_mean_free_path_1e-16_ohm_m2": 42.2, "spin_polarisation_of_current_percent": -100}, "ground_state": {"method": "r²SCAN", "program": "dft", "energy_above_hull_meV_per_atom": 85, "magnetic_order": "ferromagnetic"}, "notes_on_the_results": {"notes": ["The mean plasma frequency is 0.01 eV for the majority spin and 1.40 eV for the minority spin, which add in squares. In these sums the two spins have 0.00 and 0.46 states per eV and atom. With one relaxation time, the current's spin polarisation is 100%, in favour of the minority spin.", "The remaining notes are on the crystal's structure and ground state.", "The ground state's Fermi level lies about 0.3 eV below a gap of about 2.9 eV, with 2 holes between them for every 20 atoms. The crystal's carriers and moments are those of holes in its anions' p bands. A functional without exact exchange spreads such holes too far, and so can a hybrid on the same symmetric structure. A real crystal would probably trap them, on single anions or in bonds between two, and not be a magnetic metal."]}, "run_times": {"this_property": ["r²SCAN single point with band energies, 5 runs (20 atoms, 8×8×8 k-mesh, spin-polarised): from 13 s (bands at 20 k-points) to 88 s (bands at 320 k-points) on 16 vCPUs, summing to 4.2 min.", "BoltzTraP2, band interpolation and Boltzmann transport, 3 runs (20 atoms, 14 bands): from 4 s (20 irreducible k-points) to 5 s (84 irreducible k-points) on 4 vCPUs (AMD EPYC), summing to 13 s.", "Together these used 69 vCPU-minutes."]}}